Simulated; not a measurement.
{"formula": "SrCuGa3", "space_group": "Cmcm", "property": "plasma frequency and Fermi velocity", "method": {"name": "r²SCAN", "program": "The DFT code and BoltzTraP2 26.3.1", "known_error": "In our tests on 28 metals, its plasma frequencies missed the measured ones by 13% in the median and were mostly too high, most of all in the magnets Fe and FeSn, at 1.7 and 2.6 times the measured."}, "notes": ["BoltzTraP2 interpolated the bands from 3245 irreducible k-points. The sums over the Fermi surface are at 300 K, without spin–orbit coupling. The plasma frequency is Drude's, unscreened. All electrons are taken to have one mean free path λ, which isn't calculated. Correlations that make electrons heavier are left out."], "structure": {"cell": {"a": 6.096, "b": 10.634, "c": 6.05}, "sites": [["Sr", "4c", 0, 0.2493, 0.25], ["Cu", "4c", 0, 0.6252, 0.25], ["Ga", "4c", 0, 0.8574, 0.25], ["Ga", "8e", 0.2569, 0, 0]], "relaxed_in": "r²SCAN", "starting_structure": "a calculated one, made by putting other elements into a structure from the Materials Project or the Crystallography Open Database and relaxing it with the learned potential PET-OMat"}, "values": {"plasma_frequency_eV": 5.73, "rms_fermi_velocity_1e5_m_per_s": 8.61, "resistivity_times_mean_free_path_1e-16_ohm_m2": 13.5, "lowest_plasma_frequency_eV": 5.19, "highest_plasma_frequency_eV": 6.35, "resistivity_times_mean_free_path_along_best_axis_1e-16_ohm_m2": 11.2, "resistivity_times_mean_free_path_along_worst_axis_1e-16_ohm_m2": 16.4}, "ground_state": {"method": "r²SCAN", "program": "dft", "energy_above_hull_meV_per_atom": 5, "magnetic_order": "none"}, "notes_on_the_results": {"notes": ["The plasma frequency is 6.35 eV along c, 5.58 along a and 5.19 along b, with a root mean square of 5.73. On their own k-mesh, these sums have 0.33 states per eV and atom at the Fermi level.", "The resistivity times λ is 11.2 × 10⁻¹⁶ Ω m² along c, 13.8 along a and 16.4 along b, with a harmonic mean of 13.5."]}, "run_times": {"this_property": ["r²SCAN single point with band energies, 10 runs (10 atoms, 240 k-points): from 10 s (bands at 84 k-points) to 42 s (bands at 1,622 k-points) on 16 vCPUs (AMD EPYC), summing to 3.9 min.", "BoltzTraP2, band interpolation and Boltzmann transport, 4 runs (10 atoms): from 12 s (5 bands, 84 irreducible k-points) to 19 s (6 bands, 1,184 irreducible k-points) on 4 vCPUs (AMD EPYC), summing to 62 s.", "BoltzTraP2, band interpolation and Boltzmann transport (10 atoms, 6 bands, 3,245 irreducible k-points): 41 s on 32 vCPUs (AMD EPYC).", "Together these used 88 vCPU-minutes."]}}